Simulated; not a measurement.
{"material": "amorphous SiO₂/largely crystalline HfO₂ with an oxide layer of Ra", "family": "dipole layers between amorphous silica and largely crystalline hafnia", "design": {"dopant": "Ra", "codopant": null, "share": 50}, "added_cations_1e14_per_cm2": {"Ra": 7.26}, "method": "Learned potentials made this structure. NEP89 quenched the two films, and PET-MAD relaxed them, and then, with every mass set to 25 u, melted the middle of the stack at 5000 K, held it at 3200 K for 4.5 ps, cooled it to 1400 K in 9 ps and then to 100 K, and relaxed it. r²SCAN at 500 eV (PAW, Γ point, dipole correction) then relaxed it for up to 12 steps, towards 0.12 eV/Å. Atoms tagged 0 stayed where the potentials put them, and those tagged 2 moved as one body. The undoped stacks' and crystalline oxides' values were calculated beforehand in the DFT code, with the same PAW files. A threshold shift is the vacuum step of a blank, which is the same stack with a layer of HfO₂, less this stack's.", "check_against_measurements": "This method missed its check: for six elements, differences between mean shifts were 0.32 V off, where 0.25 was allowed and predicting no change gives 0.44. That supports a large change's direction, and not its size. The other quantities are unchecked. No measured shift was compared for Ra.", "limits": "There is no silicon channel, gate metal or fixed charge, and the layer was put at the interface by hand. The potentials have no explicit long-range electrostatics. PET-MAD's energies favour large dipoles more than r²SCAN's do, so it probably exaggerates differences between layers. The slab's free faces can set its gap. The melt's height is fixed by an assumed volume for each oxide, which the added thickness mostly repeats.", "note": "This is one small glass. Its step scatters from glass to glass by 0.6 to 1.2 V, depending on the layer, so only the mean of many is a prediction. A state's shares are as the DFT code divides it among the atoms, and another division would give other shares.", "zero_of_the_shifts": "The blank only adds HfO₂ to HfO₂, which should shift nothing, yet its vacuum step lies 0.26 ± 0.05 V from that of the stack with no layer, for an unknown cause. So the zero of these shifts is unsure by about that much, and those from the blank were mostly more negative than the measured ones.", "threshold_shift_of_all_cells_V": {"mean": -1.057, "standard_error": 0.083, "cells": 127, "mean_from_the_stack_with_no_layer": -0.793}, "r2SCAN": {"vacuum_step_hafnia_less_silica_eV": -0.922, "slab_gap_eV": 3.814, "highest_filled_state_shares": {"O": 0.92, "Si": 0.0, "Hf": 0.04, "Ra": 0.04}, "lowest_empty_state_shares": {"O": 0.52, "Si": 0.02, "Hf": 0.08, "Ra": 0.38}, "threshold_shift_V": -0.539, "largest_force_left_eV_per_angstrom": 0.365, "dopants": {"Ra": {"effective_coordination_number": 5.75, "oxygen_bond_angstrom": 2.764, "share_of_its_oxygens_on_Si": 0.28, "share_of_its_oxygens_on_Hf": 0.81}}, "Si_O_Si_bridges": 44, "oxygens_on_one_Si": 8, "O_O_bonds": 0}, "structure_from_the_learned_potentials": {"cell_angstrom": [10.5, 10.5, 30.0], "elements": "O Si O O O O O O O O O O O Si Si Si O O Si Si O O O O Si Si O Si Si O Si O Si O O O O Si O Si Si O O O Si O O O O O Si O O O O O O O Si O Si O Si O O Si Si Si Si O O O Hf O O Hf Hf O O O O O O O O O O O O Hf O O O Hf O Hf O O O O O O Hf O Hf O O Hf Hf Hf O O Hf O O O Hf Hf O O O O Hf O Hf Hf O Hf O Hf O Hf O O Hf Hf O O O Hf O O O Hf Ra Ra O O Ra Ra O Ra O O O Ra O O Ra Ra", "tags": "0110011100010000110011011111000110010011100000101001011000011110001100111112112222211121222111121121222111221121222211221121212211222112221112121111111111111111", "positions_angstrom": [[9.02, 7.674, 6.019], [10.004, 7.35, 11.291], [3.436, 7.498, 10.59], [6.569, 7.898, 8.629], [5.704, 0.952, 7.67], [2.387, 0.888, 17.725], [6.251, 0.999, 12.168], [3.104, 4.3, 9.58], [7.184, 9.766, 6.081], [5.627, 4.313, 5.453], [6.888, 3.154, 7.338], [3.892, 0.784, 13.422], [9.786, 10.264, 5.978], [10.114, 6.482, 6.357], [3.222, 9.884, 6.299], [6.782, 3.162, 5.709], [8.684, 7.828, 10.409], [5.986, 1.824, 14.688], [4.653, 4.762, 6.718], [9.652, 3.538, 5.993], [5.519, 5.594, 10.211], [2.431, 1.685, 9.901], [3.261, 10.345, 7.851], [8.929, 0.902, 11.454], [4.058, 7.591, 12.089], [2.138, 7.87, 9.694], [1.935, 9.507, 9.773], [2.539, 3.166, 10.648], [9.175, 4.836, 8.615], [6.327, 1.685, 5.219], [5.993, 0.391, 6.147], [7.133, 10.014, 10.063], [5.501, 0.746, 13.641], [0.166, 2.249, 5.852], [3.303, 5.57, 6.294], [1.226, 3.638, 11.494], [5.41, 5.811, 7.684], [2.508, 6.942, 6.711], [5.598, 8.232, 11.993], [4.632, 4.206, 10.222], [7.82, 8.734, 9.329], [2.224, 7.022, 8.304], [3.272, 8.268, 6.219], [9.987, 6.098, 7.949], [8.67, 9.215, 6.509], [1.891, 0.118, 5.678], [9.937, 5.869, 11.982], [4.352, 3.371, 7.555], [3.966, 3.408, 11.555], [10.084, 5.055, 5.547], [0.534, 0.724, 6.381], [9.705, 4.244, 10.01], [1.067, 7.062, 6.0], [5.876, 9.709, 14.169], [5.638, 2.98, 9.695], [8.748, 9.251, 8.131], [8.274, 3.358, 5.138], [9.363, 3.619, 7.577], [5.638, 2.512, 8.144], [9.366, 3.521, 12.695], [7.483, 0.208, 11.464], [4.147, 6.291, 12.978], [6.625, 8.574, 13.198], [4.597, 10.316, 5.579], [0.81, 0.624, 8.011], [6.348, 6.304, 8.884], [10.17, 4.274, 11.548], [2.713, 10.156, 13.516], [2.168, 0.381, 8.9], [7.698, 5.417, 8.879], [10.219, 8.326, 12.567], [0.789, 7.298, 10.361], [10.024, 10.309, 12.739], [3.169, 8.763, 12.851], [10.269, 1.092, 19.922], [1.969, 0.906, 24.43], [1.964, 4.802, 20.497], [1.675, 3.67, 18.836], [3.718, 7.305, 24.862], [3.718, 10.112, 24.802], [7.216, 10.114, 24.81], [7.219, 2.055, 24.86], [3.718, 4.862, 24.807], [6.816, 2.428, 17.467], [8.669, 9.35, 18.942], [3.959, 9.142, 21.081], [8.958, 4.909, 22.854], [0.37, 3.714, 21.116], [8.967, 7.63, 23.046], [8.967, 0.908, 24.432], [5.466, 10.157, 22.848], [6.935, 3.758, 21.169], [0.302, 8.774, 17.122], [5.305, 5.029, 20.718], [7.829, 9.478, 12.542], [1.968, 6.156, 24.434], [1.002, 6.441, 19.776], [3.677, 6.191, 20.128], [8.957, 10.157, 22.848], [10.052, 1.967, 17.058], [7.216, 4.864, 24.816], [5.467, 4.908, 22.853], [5.469, 0.907, 24.434], [8.588, 3.615, 18.914], [5.732, 10.188, 20.707], [3.669, 3.744, 21.156], [3.718, 2.053, 24.86], [0.219, 3.493, 23.334], [2.092, 9.62, 17.052], [3.69, 8.034, 19.39], [1.966, 4.904, 22.852], [1.969, 9.065, 19.185], [3.72, 8.742, 23.331], [1.969, 2.378, 23.042], [5.468, 7.63, 23.049], [1.965, 10.153, 22.847], [6.772, 2.561, 19.526], [9.003, 10.256, 20.749], [0.216, 10.112, 24.8], [0.219, 7.305, 24.86], [7.3, 8.95, 21.168], [9.106, 6.941, 18.347], [0.219, 8.742, 23.33], [6.536, 6.53, 20.206], [7.218, 3.498, 23.337], [0.113, 8.119, 19.084], [7.22, 7.306, 24.862], [3.719, 3.493, 23.334], [10.4, 8.792, 21.041], [7.244, 7.745, 18.855], [0.22, 2.053, 24.859], [8.967, 6.159, 24.437], [5.47, 2.38, 23.048], [7.41, 1.005, 20.655], [7.143, 4.529, 17.062], [5.469, 6.158, 24.438], [8.968, 2.381, 23.046], [0.217, 4.863, 24.805], [5.105, 1.306, 19.643], [10.376, 2.712, 18.802], [5.57, 8.973, 18.994], [1.968, 7.627, 23.044], [3.464, 8.17, 17.378], [7.218, 8.747, 23.334], [9.032, 5.604, 20.606], [9.434, 7.03, 15.396], [2.397, 9.876, 15.077], [5.674, 4.524, 15.789], [6.704, 4.107, 13.282], [0.27, 2.761, 14.778], [7.144, 7.382, 14.104], [8.048, 0.348, 16.569], [9.571, 0.418, 14.477], [8.592, 4.584, 15.747], [1.43, 0.346, 12.8], [4.707, 6.946, 15.472], [5.636, 4.203, 18.896], [6.765, 6.619, 17.286], [2.42, 1.0, 20.509], [4.208, 2.511, 16.93]]}, "structure_after_r2SCAN": {"cell_angstrom": [10.5, 10.5, 30.0], "elements": "O Si O O O O O O O O O O O Si Si Si O O Si Si O O O O Si Si O Si Si O Si O Si O O O O Si O Si Si O O O Si O O O O O Si O O O O O O O Si O Si O Si O O Si Si Si Si O O O Hf O O Hf Hf O O O O O O O O O O O O Hf O O O Hf O Hf O O O O O O Hf O Hf O O Hf Hf Hf O O Hf O O O Hf Hf O O O O Hf O Hf Hf O Hf O Hf O Hf O O Hf Hf O O O Hf O O O Hf Ra Ra O O Ra Ra O Ra O O O Ra O O Ra Ra", "tags": "0110011100010000110011011111000110010011100000101001011000011110001100111112112222211121222111121121222111221121222211221121212211222112221112121111111111111111", "positions_angstrom": [[9.02, 7.674, 6.019], [9.989, 7.386, 11.314], [3.477, 7.48, 10.486], [6.569, 7.898, 8.629], [5.704, 0.952, 7.67], [2.096, 1.47, 16.782], [6.135, 1.072, 12.026], [3.14, 4.309, 9.55], [7.184, 9.766, 6.081], [5.627, 4.313, 5.453], [6.888, 3.154, 7.338], [3.783, 0.859, 13.364], [9.786, 10.264, 5.978], [10.114, 6.482, 6.357], [3.222, 9.884, 6.299], [6.782, 3.162, 5.709], [8.673, 7.861, 10.404], [5.918, 2.048, 14.518], [4.653, 4.762, 6.718], [9.652, 3.538, 5.993], [5.54, 5.59, 10.213], [2.439, 1.7, 9.867], [3.261, 10.345, 7.851], [8.862, 1.005, 11.349], [4.088, 7.66, 11.979], [2.131, 7.874, 9.691], [1.938, 9.509, 9.756], [2.546, 3.189, 10.619], [9.175, 4.836, 8.615], [6.327, 1.685, 5.219], [5.993, 0.391, 6.147], [7.102, 10.06, 9.992], [5.409, 0.93, 13.522], [0.166, 2.249, 5.852], [3.303, 5.57, 6.294], [1.244, 3.685, 11.442], [5.41, 5.811, 7.684], [2.508, 6.942, 6.711], [5.593, 8.353, 11.865], [4.648, 4.207, 10.232], [7.804, 8.757, 9.335], [2.224, 7.022, 8.304], [3.272, 8.268, 6.219], [9.987, 6.098, 7.949], [8.67, 9.215, 6.509], [1.891, 0.118, 5.678], [9.906, 5.891, 11.937], [4.352, 3.371, 7.555], [3.955, 3.416, 11.544], [10.084, 5.055, 5.547], [0.534, 0.724, 6.381], [9.698, 4.239, 10.005], [1.067, 7.062, 6.0], [5.803, 9.885, 14.064], [5.641, 2.985, 9.681], [8.748, 9.251, 8.131], [8.274, 3.358, 5.138], [9.363, 3.619, 7.577], [5.638, 2.512, 8.144], [9.463, 3.515, 12.742], [7.413, 0.326, 11.376], [4.17, 6.395, 12.919], [6.552, 8.736, 13.117], [4.597, 10.316, 5.579], [0.81, 0.624, 8.011], [6.348, 6.304, 8.884], [10.164, 4.284, 11.56], [2.641, 10.188, 13.367], [2.168, 0.381, 8.9], [7.698, 5.417, 8.879], [10.157, 8.398, 12.566], [0.786, 7.34, 10.382], [9.923, 10.402, 12.67], [3.156, 8.853, 12.629], [9.862, 1.966, 19.808], [1.674, 1.786, 24.453], [1.692, 5.614, 20.5], [1.4, 4.431, 18.856], [3.423, 8.185, 24.885], [3.423, 10.992, 24.825], [6.922, 10.994, 24.833], [6.925, 2.936, 24.884], [3.424, 5.743, 24.83], [6.495, 3.11, 17.566], [8.325, 10.196, 18.916], [3.604, 9.99, 21.136], [8.664, 5.789, 22.877], [0.126, 4.568, 21.184], [8.672, 8.511, 23.069], [8.673, 1.789, 24.455], [5.172, 11.037, 22.872], [6.657, 4.599, 21.213], [0.056, 9.376, 17.051], [5.034, 5.866, 20.744], [7.78, 9.61, 12.47], [1.674, 7.037, 24.458], [0.781, 7.317, 19.718], [3.389, 7.029, 20.248], [8.662, 11.038, 22.871], [9.884, 2.852, 16.922], [6.921, 5.745, 24.839], [5.172, 5.789, 22.876], [5.175, 1.788, 24.457], [8.24, 4.451, 18.852], [5.39, 10.99, 20.733], [3.366, 4.578, 21.194], [3.423, 2.933, 24.883], [-0.076, 4.374, 23.357], [1.891, 10.065, 16.828], [3.338, 8.844, 19.432], [1.671, 5.785, 22.875], [1.716, 9.988, 19.027], [3.425, 9.623, 23.354], [1.674, 3.258, 23.066], [5.174, 8.51, 23.072], [1.671, 11.034, 22.87], [6.461, 3.348, 19.574], [8.662, 11.086, 20.714], [-0.079, 10.993, 24.823], [-0.076, 8.185, 24.883], [6.996, 9.797, 21.213], [8.8, 7.778, 18.406], [-0.076, 9.622, 23.353], [6.272, 7.333, 20.157], [6.924, 4.379, 23.36], [-0.176, 8.971, 19.046], [6.925, 8.187, 24.886], [3.424, 4.374, 23.357], [10.146, 9.713, 21.018], [6.916, 8.533, 18.77], [-0.075, 2.934, 24.882], [8.672, 7.039, 24.46], [5.176, 3.261, 23.071], [7.062, 1.82, 20.727], [6.786, 5.246, 17.11], [5.175, 7.038, 24.461], [8.674, 3.262, 23.069], [-0.078, 5.743, 24.828], [4.726, 2.123, 19.732], [10.022, 3.569, 18.664], [5.213, 9.758, 19.06], [1.674, 8.508, 23.068], [3.265, 8.684, 17.427], [6.923, 9.628, 23.357], [8.757, 6.398, 20.602], [9.252, 7.558, 15.453], [2.275, 9.705, 14.873], [5.291, 5.088, 15.884], [6.591, 4.64, 13.497], [0.668, 2.631, 14.666], [7.02, 7.538, 14.022], [7.844, 1.191, 16.388], [9.566, 0.461, 14.426], [8.136, 5.269, 15.771], [1.355, 0.399, 12.678], [4.416, 7.515, 15.389], [5.287, 4.961, 18.979], [6.44, 7.371, 17.253], [1.994, 1.832, 20.578], [3.804, 3.362, 17.262]]}, "run_times": ["melt and quench of 2 cells with the learned potential PET-MAD, 64 runs (160 atoms): 1,939 to 7,159 s each on 4 vCPUs (AMD EPYC, Intel Xeon).", "r²SCAN relaxation, 127 runs (160 atoms): 325 to 2,593 s each on 16 vCPUs (AMD EPYC, Intel Xeon).", "HSE06 single point, 4 runs (160 atoms): 514 to 801 s each on 16 vCPUs (AMD EPYC, Intel Xeon)."]}